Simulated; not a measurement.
{"material": "amorphous SiO₂/largely crystalline HfO₂ with an oxide layer of 75% Zr and 25% Pr", "family": "dipole layers between amorphous silica and largely crystalline hafnia", "design": {"dopant": "Pr", "codopant": "Zr", "share": 75}, "added_cations_1e14_per_cm2": {"Pr": 1.81, "Zr": 5.44}, "method": "Learned potentials made this structure. NEP89 quenched the two films, and PET-MAD relaxed them, and then, with every mass set to 25 u, melted the middle of the stack at 5000 K, held it at 3200 K for 4.5 ps, cooled it to 1400 K in 9 ps and then to 100 K, and relaxed it. r²SCAN in our DFT code at 500 eV (PAW, Γ point, dipole correction) then relaxed it for up to 12 steps, towards 0.12 eV/Å. Atoms tagged 0 stayed where the potentials put them, and those tagged 2 moved as one body. The undoped stacks' and crystalline oxides' values were calculated beforehand in our DFT code, with the same PAW files. A threshold shift is the vacuum step of a blank, which is the same stack with a layer of HfO₂, less this stack's. The learned potential is poor for open 4f shells, so it melted La in place of Pr, and only the DFT relaxation tells the two apart. There Pr is trivalent, with its 4f electrons held in the core, so their levels are left out of the gap.", "check_against_measurements": "This method missed its check: for six elements, differences between mean shifts were 0.32 V off, where 0.25 was allowed and predicting no change gives 0.44. That supports a large change's direction, and not its size. The other quantities are unchecked. No measured shift was compared for Pr. No measured shift was compared for Zr.", "limits": "There is no silicon channel, gate metal or fixed charge, and the layer was put at the interface by hand. The potentials have no explicit long-range electrostatics. PET-MAD's energies favour large dipoles more than r²SCAN's do, so it probably exaggerates differences between layers. The slab's free faces can set its gap. The melt's height is fixed by an assumed volume for each oxide, which the added thickness mostly repeats.", "note": "This is one small glass. Its step scatters from glass to glass by 0.6 to 1.2 V, depending on the layer, so only the mean of many is a prediction. A state's shares are as our DFT code divides it among the atoms, and another division would give other shares.", "caution": "Some of these results are doubtful; see the notes after them.", "zero_of_the_shifts": "The blank only adds HfO₂ to HfO₂, which should shift nothing, yet its vacuum step lies 0.26 ± 0.05 V from that of the stack with no layer, for an unknown cause. So the zero of these shifts is unsure by about that much, and those from the blank were mostly more negative than the measured ones.", "threshold_shift_of_all_cells_V": {"mean": -0.261, "standard_error": 0.068, "cells": 128, "mean_from_the_stack_with_no_layer": 0.004}, "r2SCAN": {"vacuum_step_hafnia_less_silica_eV": -1.146, "slab_gap_eV": 4.15, "highest_filled_state_shares": {"O": 0.94, "Si": 0.0, "Hf": 0.04, "Pr": 0.0, "Zr": 0.01}, "lowest_empty_state_shares": {"O": 0.36, "Si": 0.01, "Hf": 0.12, "Pr": 0.11, "Zr": 0.41}, "threshold_shift_V": -0.447, "largest_force_left_eV_per_angstrom": 0.101, "dopants": {"Pr": {"effective_coordination_number": 6.34, "oxygen_bond_angstrom": 2.42, "share_of_its_oxygens_on_Si": 0.23, "share_of_its_oxygens_on_Hf": 0.54}, "Zr": {"effective_coordination_number": 4.95, "oxygen_bond_angstrom": 2.057, "share_of_its_oxygens_on_Si": 0.23, "share_of_its_oxygens_on_Hf": 0.7}}, "Si_O_Si_bridges": 43, "oxygens_on_one_Si": 10, "O_O_bonds": 0}, "structure_from_the_learned_potentials": {"cell_angstrom": [10.5, 10.5, 29.0], "elements": "O O O Si O O Si O O Si Si Si O O Si Si O Si O Si O Si Si Si O O Si O Si O O O Si Si O O Si O O Si O O Si O O O O O O O O O O Si O Si Si O O Si O O O O O O O O Si O O O O O O O Hf Hf Hf Hf Hf Hf O Hf O Hf O O O O Hf O Hf O O O Hf O O Hf O O O O O O Hf Hf O O O O Hf Hf O O O O O O O O O O Hf O O O O O Hf Hf Hf Hf O Hf O Hf O O O O O Hf O Pr O O O O Zr Zr Zr O O O O Zr O Zr O Zr O O O O Pr", "tags": "10010000100000111011110111110010001010000100001011110011000110000111010121122221211111121222112222112211111121212121211121222121221122221212122111111111111111111111111", "positions_angstrom": [[1.7, 9.15, 12.372], [1.394, 6.51, 7.396], [8.62, 4.161, 5.138], [0.478, 6.093, 10.825], [8.257, 10.079, 8.678], [5.277, 7.773, 5.61], [3.845, 8.242, 6.178], [9.301, 0.424, 6.576], [5.168, 8.296, 10.154], [4.896, 7.31, 8.888], [1.675, 0.043, 8.764], [8.517, 4.153, 8.266], [9.757, 8.275, 7.31], [2.667, 0.768, 7.727], [8.43, 9.781, 10.273], [7.092, 1.974, 10.899], [5.787, 2.162, 11.873], [6.628, 7.547, 6.464], [4.382, 5.937, 9.541], [0.796, 10.215, 11.554], [4.055, 2.244, 9.91], [6.953, 5.856, 13.223], [4.367, 3.67, 6.181], [6.216, 8.171, 11.418], [9.977, 9.687, 10.729], [10.268, 4.627, 10.874], [8.705, 4.388, 11.128], [0.131, 6.745, 12.253], [2.022, 5.938, 6.013], [6.277, 7.185, 8.031], [7.701, 8.44, 10.814], [3.202, 4.806, 6.046], [3.911, 0.792, 6.716], [8.727, 9.536, 7.227], [6.57, 2.444, 9.438], [3.847, 7.892, 7.782], [9.695, 0.339, 14.021], [3.892, 2.138, 5.758], [4.679, 3.568, 7.77], [0.535, 7.675, 8.116], [0.061, 2.708, 6.307], [7.559, 6.965, 14.261], [7.195, 4.681, 5.808], [7.486, 8.92, 6.396], [1.434, 8.998, 8.36], [0.747, 5.16, 5.296], [8.269, 9.733, 18.199], [3.81, 9.864, 5.935], [0.069, 7.039, 9.554], [7.557, 0.452, 10.964], [6.207, 6.656, 11.997], [3.236, 2.082, 12.512], [7.202, 4.192, 7.346], [10.064, 4.243, 5.958], [8.193, 5.143, 12.448], [3.557, 5.716, 10.902], [5.148, 2.332, 8.699], [7.341, 6.294, 5.747], [0.371, 0.977, 8.563], [4.262, 2.661, 11.461], [1.863, 0.186, 10.381], [2.702, 7.331, 5.424], [9.688, 4.899, 7.409], [8.979, 2.593, 8.383], [5.714, 4.137, 5.331], [2.006, 5.621, 10.551], [4.088, 4.316, 11.588], [8.087, 4.822, 9.677], [9.943, 1.676, 7.431], [3.61, 6.799, 12.112], [5.21, 1.019, 7.712], [5.729, 9.19, 12.594], [10.03, 0.872, 23.862], [5.032, 4.48, 18.269], [3.999, 4.372, 15.944], [1.281, 3.265, 21.846], [3.033, 4.682, 22.327], [1.281, 2.02, 23.434], [8.287, 7.264, 23.437], [0.716, 2.681, 16.183], [6.533, 4.683, 22.326], [8.347, 3.057, 19.742], [5.371, 7.396, 17.779], [9.979, 0.392, 18.708], [8.22, 4.395, 18.28], [1.216, 3.148, 19.689], [4.482, 7.257, 14.785], [8.292, 8.514, 21.854], [3.185, 1.999, 19.386], [1.282, 5.793, 22.047], [10.034, 9.928, 22.34], [1.284, 8.514, 21.854], [9.915, 5.495, 17.59], [6.001, 2.105, 17.094], [10.037, 8.561, 23.816], [3.032, 8.562, 23.81], [8.282, 2.017, 23.432], [3.03, 3.315, 23.802], [8.483, 1.685, 18.212], [6.653, 0.634, 18.246], [10.031, 3.313, 23.807], [4.782, 0.544, 22.043], [0.804, 6.776, 18.627], [10.289, 1.164, 15.281], [6.541, 9.754, 20.127], [6.432, 7.203, 20.06], [4.845, 8.518, 19.606], [6.689, 5.76, 18.602], [4.784, 5.797, 22.039], [4.764, 10.112, 18.194], [6.53, 3.314, 23.798], [2.97, 4.392, 20.156], [3.03, 9.931, 22.336], [3.34, 1.579, 14.483], [3.037, 6.12, 23.855], [6.59, 4.431, 20.26], [8.284, 0.54, 22.048], [10.081, 4.339, 20.136], [6.418, 1.924, 19.778], [3.233, 7.285, 19.568], [3.032, 0.874, 23.858], [1.237, 9.675, 18.24], [1.28, 0.542, 22.049], [4.78, 3.27, 21.843], [6.532, 9.931, 22.335], [10.072, 1.751, 20.186], [6.534, 6.12, 23.854], [3.041, 9.719, 20.167], [8.288, 3.265, 21.846], [8.285, 5.793, 22.043], [6.178, 0.106, 14.05], [4.801, 3.205, 19.779], [4.781, 2.02, 23.428], [4.785, 7.266, 23.433], [10.033, 6.118, 23.859], [10.034, 4.68, 22.331], [8.088, 0.606, 13.815], [1.284, 7.265, 23.438], [1.238, 4.227, 17.895], [6.535, 8.562, 23.807], [0.911, 1.726, 18.078], [4.783, 8.519, 21.851], [6.53, 0.874, 23.856], [1.446, 8.292, 19.723], [9.827, 3.978, 16.206], [3.024, 5.732, 17.911], [9.881, 9.238, 14.275], [8.351, 2.836, 11.371], [2.744, 1.197, 16.358], [1.972, 3.183, 14.7], [5.832, 3.773, 15.977], [8.124, 8.385, 19.725], [2.873, 0.441, 18.182], [5.954, 4.795, 13.973], [10.024, 9.372, 20.175], [10.082, 6.603, 15.963], [1.89, 7.222, 14.388], [6.132, 7.486, 15.771], [3.874, 10.173, 14.148], [10.339, 7.358, 14.184], [0.146, 0.707, 12.693], [3.23, 8.397, 13.394], [6.677, 5.562, 16.496], [8.473, 6.885, 18.446], [6.406, 9.505, 15.627], [5.28, 1.94, 14.601], [3.282, 5.118, 13.974]]}, "structure_after_r2SCAN": {"cell_angstrom": [10.5, 10.5, 29.0], "elements": "O O O Si O O Si O O Si Si Si O O Si Si O Si O Si O Si Si Si O O Si O Si O O O Si Si O O Si O O Si O O Si O O O O O O O O O O Si O Si Si O O Si O O O O O O O O Si O O O O O O O Hf Hf Hf Hf Hf Hf O Hf O Hf O O O O Hf O Hf O O O Hf O O Hf O O O O O O Hf Hf O O O O Hf Hf O O O O O O O O O O Hf O O O O O Hf Hf Hf Hf O Hf O Hf O O O O O Hf O Pr O O O O Zr Zr Zr O O O O Zr O Zr O Zr O O O O Pr", "tags": "10010000100000111011110111110010001010000100001011110011000110000111010121122221211111121222112222112211111121212121211121222121221122221212122111111111111111111111111", "positions_angstrom": [[1.671, 9.189, 12.47], [1.394, 6.51, 7.396], [8.62, 4.161, 5.138], [0.537, 6.051, 10.774], [8.257, 10.079, 8.678], [5.277, 7.773, 5.61], [3.845, 8.242, 6.178], [9.301, 0.424, 6.576], [5.173, 8.323, 10.124], [4.896, 7.31, 8.888], [1.675, 0.043, 8.764], [8.517, 4.153, 8.266], [9.757, 8.275, 7.31], [2.667, 0.768, 7.727], [8.452, 9.79, 10.272], [7.109, 1.976, 10.881], [5.799, 2.165, 11.856], [6.628, 7.547, 6.464], [4.433, 5.908, 9.504], [0.826, 10.257, 11.568], [4.048, 2.246, 9.887], [6.96, 5.879, 13.154], [4.367, 3.67, 6.181], [6.247, 8.155, 11.359], [9.991, 9.714, 10.76], [10.294, 4.608, 10.874], [8.729, 4.38, 11.119], [0.324, 6.714, 12.22], [2.022, 5.938, 6.013], [6.277, 7.185, 8.031], [7.736, 8.434, 10.788], [3.202, 4.806, 6.046], [3.911, 0.792, 6.716], [8.727, 9.536, 7.227], [6.574, 2.45, 9.428], [3.847, 7.892, 7.782], [9.767, 0.505, 13.951], [3.892, 2.138, 5.758], [4.679, 3.568, 7.77], [0.535, 7.675, 8.116], [0.061, 2.708, 6.307], [7.538, 7.045, 14.12], [7.195, 4.681, 5.808], [7.486, 8.92, 6.396], [1.434, 8.998, 8.36], [0.747, 5.16, 5.296], [8.457, 9.833, 17.984], [3.81, 9.864, 5.935], [0.073, 7.027, 9.546], [7.542, 0.442, 10.96], [6.212, 6.628, 11.892], [3.256, 2.002, 12.434], [7.202, 4.192, 7.346], [10.064, 4.243, 5.958], [8.201, 5.132, 12.425], [3.561, 5.696, 10.833], [5.148, 2.332, 8.699], [7.341, 6.294, 5.747], [0.371, 0.977, 8.563], [4.265, 2.658, 11.428], [1.896, 0.152, 10.377], [2.702, 7.331, 5.424], [9.688, 4.899, 7.409], [8.979, 2.593, 8.383], [5.714, 4.137, 5.331], [2.035, 5.551, 10.407], [4.078, 4.313, 11.581], [8.107, 4.827, 9.675], [9.943, 1.676, 7.431], [3.599, 6.846, 11.973], [5.21, 1.019, 7.712], [5.74, 9.178, 12.525], [10.269, 0.941, 23.623], [5.261, 4.661, 18.104], [4.062, 4.494, 15.912], [1.519, 3.334, 21.607], [3.272, 4.751, 22.089], [1.519, 2.089, 23.195], [8.525, 7.333, 23.198], [0.891, 2.854, 16.001], [6.771, 4.752, 22.088], [8.587, 3.156, 19.518], [5.509, 7.463, 17.631], [10.176, 0.51, 18.424], [8.461, 4.512, 18.055], [1.445, 3.244, 19.464], [4.664, 7.412, 14.613], [8.531, 8.583, 21.616], [3.375, 2.081, 19.228], [1.521, 5.862, 21.808], [10.272, 9.998, 22.101], [1.523, 8.583, 21.615], [10.124, 5.648, 17.325], [5.754, 2.291, 17.432], [10.275, 8.63, 23.578], [3.271, 8.632, 23.571], [8.52, 2.086, 23.193], [3.269, 3.384, 23.564], [8.613, 1.795, 17.949], [6.834, 0.708, 18.211], [10.27, 3.382, 23.569], [5.02, 0.613, 21.805], [1.015, 6.909, 18.397], [10.367, 1.322, 15.213], [6.761, 9.841, 19.898], [6.689, 7.309, 19.862], [5.049, 8.572, 19.4], [6.933, 5.868, 18.43], [5.022, 5.866, 21.8], [4.979, 10.161, 18.004], [6.768, 3.383, 23.559], [3.191, 4.474, 19.891], [3.269, 10.0, 22.098], [3.528, 1.724, 14.414], [3.276, 6.189, 23.617], [6.838, 4.496, 20.015], [8.523, 0.61, 21.809], [10.313, 4.428, 19.931], [6.744, 1.959, 19.772], [3.421, 7.399, 19.465], [3.27, 0.943, 23.62], [1.458, 9.798, 18.005], [1.518, 0.611, 21.81], [5.018, 3.339, 21.605], [6.77, 10.0, 22.097], [10.259, 1.825, 19.926], [6.772, 6.189, 23.616], [3.25, 9.831, 19.931], [8.526, 3.334, 21.607], [8.523, 5.862, 21.805], [6.288, 0.217, 13.924], [5.103, 3.199, 19.461], [5.019, 2.089, 23.189], [5.024, 7.336, 23.195], [10.271, 6.188, 23.621], [10.272, 4.749, 22.093], [8.17, 0.786, 13.716], [1.522, 7.334, 23.2], [1.4, 4.342, 17.661], [6.773, 8.631, 23.569], [1.116, 1.861, 17.868], [5.022, 8.588, 21.613], [6.768, 0.943, 23.618], [1.648, 8.423, 19.497], [10.034, 4.175, 15.927], [3.208, 5.809, 17.859], [9.917, 9.409, 14.206], [8.376, 2.825, 11.339], [2.831, 1.221, 16.165], [2.169, 3.327, 14.535], [5.868, 3.895, 16.032], [8.369, 8.486, 19.492], [3.108, 0.537, 18.009], [5.927, 4.86, 13.913], [10.251, 9.49, 19.923], [10.288, 6.804, 15.724], [2.191, 7.366, 14.345], [6.292, 7.619, 15.64], [4.048, 10.318, 14.016], [10.705, 7.629, 14.022], [0.205, 0.849, 12.615], [3.476, 8.54, 13.253], [6.834, 5.657, 16.331], [8.688, 7.016, 18.187], [6.557, 9.645, 15.487], [5.474, 2.037, 14.681], [3.441, 5.291, 13.896]]}, "notes_on_the_results": {"known_limit": "Where our DFT code holds a lanthanide's 4f shell in the core, it uses pslibrary's PAW files with an added f projector. That projector was set by agreement with VASP, so a repeat in VASP isn't wholly independent. "}, "run_times": ["melt and quench of 2 cells with the learned potential PET-MAD, 64 runs (167 atoms): 2,138 to 7,939 s each on 4 vCPUs (AMD EPYC, Intel Xeon).", "r²SCAN relaxation in our DFT code, 128 runs (167 atoms): 136 to 1,283 s each on 16 vCPUs (AMD EPYC, Intel Xeon).", "HSE06 single point in our DFT code, 4 runs (167 atoms): 531 to 1,352 s each on 16 vCPUs (AMD EPYC, Intel Xeon)."]}